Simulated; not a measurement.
{"formula": "CdSe", "space_group": "P6_3mc", "property": "point defect", "of": {"defect": "N on Se's site"}, "method": {"name": "HSE06 supercell at one k-point, with the atoms relaxed from where r²SCAN+rVV10 left them after a search in PBEsol, and corrected for its size, with r²SCAN+rVV10's changes of energy in a larger supercell of 96 atoms", "program": "VASP 6.6.1, with our DFT code for the band gap and the permittivities, and pydefect 0.10.1 for the correction", "known_error": "Only two deep acceptors' levels were checked, which were 0.06 and 0.13 eV deeper than measured; it binds localised holes less deeply than our study in r²SCAN, by up to 2 eV in the widest gaps; those tests had no larger supercell and no relaxation in the hybrid."}, "notes": ["Charges from +3 to −1 were calculated, in a supercell of 48 atoms whose images lie 11.1 Å apart. There, at one mean-value k-point, away from Γ, VASP relaxed 23 defect structures with PBEsol, and then, with r²SCAN+rVV10, the best at each charge that the defect held. A relaxation stops, often at its first step in the second functional, once it is predicted to gain under 4 meV more in the first or 8 meV in the second, and that gain is counted. One that runs out of steps may have up to 50 meV left. The size correction (after Kumagai and Oba) uses a static permittivity of 9.4 to 9.9 by axis.", "Only the nearest neighbours are listed, so longer bonds may be left out."], "caution": "Some of these results are doubtful; see the notes after them.", "structure": {"cell": {"a": 4.317, "c": 7.042}, "sites": [["Cd", "2b", "1/3", "2/3", 0], ["Se", "2b", "1/3", "2/3", 0.3757]], "relaxed_in": "r²SCAN+rVV10", "starting_structure": "a measured one from the Crystallography Open Database"}, "values": {"host_band_gap_eV": 1.58, "stable_charges": null, "transition_levels": [{"charges": "+2/0", "above_valence_band_eV": null, "below_conduction_band_eV": null}, {"charges": "0/-1", "above_valence_band_eV": 0.44, "below_conduction_band_eV": 1.15}], "capture_of_a_carrier": {"charge_before": 0, "captures": "electron", "zero_phonon_line_eV": 1.15, "relaxation_energy_eV": 1.8, "mean_phonon_energy_meV": 10, "huang_rhys_factor": 187.5, "classical_barrier_to_nonradiative_capture_eV": 0.06, "emission_peak_if_radiative_eV": null, "emission_width_at_300_K_eV": null}}, "ground_state": {"method": "r²SCAN+rVV10", "program": "our DFT code", "energy_above_hull_meV_per_atom": 0, "magnetic_order": "none"}, "notes_on_the_results": {"notes": ["VASP then relaxed the perfect cell and six of the defect's structures in HSE06, on the same lattice but without dispersion forces. The perfect cell's atoms hardly moved. The valence-band top is the perfect cell's highest level, moved by r²SCAN's step from its k-point to the true top, and the gap of 1.6 eV is HSE06's by our DFT code.", "At a charge of +1 it was run only without spin, between two states that have spin. So a lower state there may have been missed, and the level that skips it isn't settled.", "With r²SCAN+rVV10, VASP also relaxed the states that are stable or nearly so in a larger supercell, of 96 atoms whose images lie 14.1 Å apart, and corrected them likewise. That changed their energies by +0.14 eV at +3, +0.11 eV at +2, +0.08 eV at +1, −0.15 eV at 0 and −0.05 eV at −1. HSE06 wasn't run in that cell, and its energies at those charges are given the same changes.", "As the Fermi level rises through the gap, the defect's charge seems to go from +2 to 0, then −1. (+2/0) isn't settled, and came out 0.05 eV above the valence-band top and 1.54 eV below the conduction-band bottom. It takes more than one electron at once (negative U), and there the charge +1 lies 0.14 eV higher. (0/−1) lies 0.44 eV above the valence-band top and 1.15 eV below the conduction-band bottom.", "Counting from the valence-band top, the study from r²SCAN+rVV10's energies, in the same gap, has (0/−1) at 0.19 eV. That study's energy at a charge of 0 isn't plain r²SCAN's, whose self-interaction tends to spread a carrier. The trapped hole's energy is taken from its orbital, as calculated in the same structure without that carrier.", "At a charge of −1, it has 4 Cd at 2.18 Å, where Se had 4 Cd at 2.64 Å. At a charge of 0, with one unpaired electron and 92% of the atoms' spin on one N, it has 3 Cd at 2.18 Å, where Se had 4 Cd at 2.64 Å, and lies 0.5 Å off the site. At a charge of +2, with one unpaired electron and 87% of the atoms' spin on one N and one Se, it has 1 Se at 1.85 Å and 3 Cd at 2.30 to 2.35 Å, where Se had 4 Cd at 2.64 Å, and lies 1.4 Å off the site, and one Se atom has moved 1.4 Å towards the defect's site.", "At a charge of +3 it can rearrange, but the best such structure that was found misses being stable by 0.05 eV where it comes nearest: it has 1 Se at 1.86 Å and 3 Cd at 2.24 to 2.29 Å, where Se had 4 Cd at 2.64 Å, and lies 1.0 Å off the site, and one Se atom has moved 2.3 Å towards the defect's site.", "The defect's own relaxation in HSE06 gained 0.02 eV at +3, 0.02 eV at +2, 0.01 eV at +1, 0.01 eV at 0 and 0.00 eV at −1.", "At a charge of 0 the defect can capture an electron from the conduction-band bottom, which frees 1.15 eV. The atoms then move, by 12.0 amu^½ Å in mass-weighted distance, and give 1.80 eV to phonons, which is more than that, so it gives off no light. Of that relaxation, 0.13 eV is the correction for the cell's size, mostly for the ions' polarisation beyond it. The motion and its forces are only those within the cell. By the forces that set off that motion, the phonons' mean energy is 10 meV, and so the Huang–Rhys factor is 188. The two states' parabolas cross 0.06 eV up, which is the classical barrier to capture without light. Any error in HSE06's gap passes into these energies. Stiff modes rule the phonons' mean energy, so the Huang–Rhys factor is a lower bound. In our one test, HSE06 put the emission of C in GaN 0.6 eV too low.", "That near the valence-band top, and at so high a charge, (+2/0) may not lie in the gap at all, given the error of the correction for the cell's size.", "No starting structure put a second hole into the first one's distortion, so a state with two may lie lower than any here, which would deepen its level or add one.", "The remaining notes are on the crystal's structure and ground state.", "At its size, the gap in r²SCAN+rVV10 is typically 20 to 40% too narrow, by our tests, and can be under half the real one."]}, "run_times": {"this_property": ["Our DFT code, r²SCAN single point, 2 runs (4 atoms): 6 s (108 k-points) and 7 s (486 k-points) on 4 vCPUs (AMD EPYC).", "Our DFT code, r²SCAN single point with band energies, 3 runs (4 atoms): from 5 s (108 k-points, bands at 3 k-points) to 8 s (108 k-points, bands at 64 k-points) on 4 vCPUs (AMD EPYC), summing to 20 s.", "Our DFT code, HSE06 single point (4 atoms, 196 k-points): 13 s on 16 vCPUs (AMD EPYC).", "Our DFT code, r²SCAN DFPT Γ-point phonons, permittivity and Born charges with their ground state (4 atoms, 245 k-points, 700-point k-mesh for the density and further k-points of its own for the field's response): 83 s on 4 vCPUs (AMD EPYC).", "pydefect, finite-size charge corrections, 37 runs: 1 to 3 s each on 4 vCPUs, summing to 95 s.", "Its runs, timed or not, include those on the perfect crystal, and the semilocal search for the defect's structures."]}}